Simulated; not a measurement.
{"formula": "MgRh4Se8", "space_group": "F-43m", "property": "orbital make-up of the electronic states", "method": {"name": "r²SCAN, with Löwdin's projections of the states", "program": "our DFT code", "known_error": "In our tests on 61 crystals, our DFT code and VASP agreed within 0.05 eV on a centre and 1 point on a share nine times in ten, but another choice of orbitals often changes a share by 10 to 60% of itself, and typically moves a centre by 0.1 eV, or by 0.3 for an early metal's d and 0.7 for a metal's p."}, "notes": ["Our DFT code projects the states on free atoms' orbitals, made orthogonal by Löwdin's method, and our own script averages over energy, so counts and shares are approximate.", "A shell's centre is the mean energy of the middle 80% of its filled states, over all its element's atoms, and its marks are the means around their 10% and 90% points. Its count includes its share of the bonds, so a formally empty shell has one too.", "Energies are from the Fermi level, and states are counted down to −12 eV, or −17 for Se 4p. A shell may have gaps between its marks, so its centre is a mean and needn't be a level. Weight in a distant band can pull a mark far out, and the centre too.", "Densities of states are of both spins, and are converged to about 5%, except beside narrow peaks and in dips. Those at the Fermi level are averaged over about 0.1 eV, so beside a steep edge they take in its tail.", "The rest of the states lies in shells that aren't named, such as most elements' outer s, or in no orbital, as between the atoms. Most metals' empty p shells aren't projected on, so their neighbours' counts and shares take in part of that weight.", "These states are calculated without spin–orbit coupling, which would split Se 4p."], "structure": {"cell": {"a": 10.493}, "sites": [["Mg", "4a", 0, 0, 0], ["Rh", "16e", 0.3781, 0.3781, 0.3781], ["Se", "16e", 0.1391, 0.1391, 0.1391], ["Se", "16e", 0.6134, 0.6134, 0.6134]], "relaxed_in": "r²SCAN", "starting_structure": "a calculated one from the Alexandria database"}, "values": {"filled_shells": {"Rh 4d": {"electrons_per_atom": 7.9, "centre_eV": -2.41, "lower_mark_eV": -4.6, "upper_mark_eV": -0.6}, "Se 4p": {"electrons_per_atom": 4.4, "centre_eV": -3.04, "lower_mark_eV": -5.1, "upper_mark_eV": -0.6}}, "states_at_the_fermi_level_per_eV_per_atom": 1.04, "mean_states_per_eV_per_atom_in_ranges_from_the_fermi_level": {"−1.5 to 0 eV": 1.18, "−0.3 to 0 eV": 0.72, "0 to 0.3 eV": 0.52, "0 to 1.5 eV": 0.16}, "shares_at_the_fermi_level_percent": {"Se 4p": 68, "Rh 4d": 30, "the rest": 2}, "states_at_the_fermi_level_per_eV_per_atom_of_its_element": {"Rh 4d": 1.03, "Se 4p": 1.14}}, "ground_state": {"method": "r²SCAN", "program": "our DFT code", "energy_above_hull_meV_per_atom": 91, "magnetic_order": "none"}, "notes_on_the_results": {"notes": ["Within 1.5 eV of the Fermi level the density of states, per eV and atom and averaged over about 0.1 eV, is highest (1.82) at −1.05 eV. It stays above half of that from −1.48 to −0.78 eV. Unaveraged, it is under 0.002, as in a gap or a very light band, from about +0.18 to +0.98 eV."]}, "run_times": {"this_property": ["Our DFT code, r²SCAN single point with density of states (13 atoms, 6×6×6 k-mesh, 11×11×11 k-mesh for the density of states): 39 s on 16 vCPUs (Intel Xeon)."]}}